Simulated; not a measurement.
{"material": "amorphous W₆₀Ir₄₀", "nominal_atomic_percent": {"Ir": 40.0, "W": 60.0}, "how_its_cells_were_made": "The learned potential PET-MAD-S 1.6 cooled 6 melts of about 100 atoms (starting temperature 2800 to 3100 K) at 67 to 220 K/ps, with its pressure corrected to DFT's, to 45% of their starting temperature, and then to 300 K in a few ps. VASP, in r²SCAN at one k-point, without spin, then relaxed each glass's atoms and volume at 0 K. So fast a quench leaves more disorder than a real glass has, and the composition may really crystallise or unmix.", "remarks": ["Some of these results are doubtful; see the notes after them."], "cells": 4, "density": {"method": "The volume that VASP's r²SCAN gave after the learned potential's quench.", "known_error": "Against 31 measured amorphous metals it was 3% high on average, and its root-mean-square error in a change was 9%.", "g_per_cm3": 19.7}, "resistivity": {"method": "Calculated by the Kubo–Greenwood formula, in r²SCAN without spin, by our plane-wave PAW DFT code, at 500 eV on a shifted 3×3×3 mesh. The formula's delta function is broadened to a half-width of 0.1 eV at 1/e of its height. The cells' conductivities are averaged over the axes and then over the cells. The structure is VASP's relaxed one, with no thermal motion, so the temperature enters only by the Fermi function. Spin–orbit coupling, localisation beyond the cell, and a real sample's impurities, voids and surfaces are left out.", "known_error": "It narrowly missed our bar on 93 measured amorphous metals with under 40% of Mn, Fe and Co. It was about 10% low on average, and the root-mean-square error of the logarithm was 26% (32% among films), against 53% for one constant. By a split made afterwards, the 71 that are based on transition metals give 21% against 28%, with 83% of clearly different pairs in the right order, where our bar is 85%. All ten that measure over 300 µΩ cm came out at 0.4 to 0.7 of that. Only one of the 93 held nitrogen, and none was a boride or phosphide of an early transition metal.", "numerical_tests": "In tests on other cells, a 4×4×4 mesh moved seven resistivities by −2 to +7%. In PBEsol, 200 atoms moved three glasses' by about 1%, and raised a better conductor's by 19%. Our own sum on VASP's matrix elements agreed within 3% in three cells, in r²SCAN and PBEsol.", "cautions": ["Some of these results are doubtful; see the notes after them."], "at_300_k_microohm_cm": 158.0, "its_standard_error_over_the_cells": 2.0, "by_cell_microohm_cm": {"1": 157.0, "2": 160.0, "3": 153.0, "4": 164.0}, "at_other_broadenings_microohm_cm": {"0.05 eV": 162.0, "0.2 eV": 153.0, "0.4 eV": 142.0}, "notes_on_the_results": {"cautions": ["In cells 2, 3 and 4, the program found no broadening at which the conductivity is level at 300 K.", "Among the checked alloys that were calculated at 100 to 200 µΩ cm, one constant did as well as this method (22%), so a small difference from another such alloy may not be real."]}}, "thermal_conductivity": {"method": "The electrons' part is from the same Kubo–Greenwood sums, in r²SCAN without spin, by our plane-wave PAW DFT code. The vibrations' part is by the harmonic theory of Allen and Feldman, in r²SCAN without spin, by our plane-wave PAW DFT code. That relaxed the atoms of cells 1 and 2 again, and found the force constants by perturbation theory, at 500 eV and Γ with the levels smeared by 0.2 eV. They were interpolated to 4×4×4 wavevectors, and the theory's delta function was given a standard deviation of 0.43 to 0.45 meV. The structure is frozen at every temperature. Anharmonicity and the long free paths of sound waves are left out.", "known_error": "It failed our check on 17 totals from laboratories, with a root-mean-square error of the logarithm of 44%, against 42% for a guess from one resistivity for all. Without one paper's three Fe–Sn films, whose values are indirect, those are 27 and 39%. By a split made afterwards, the seven non-magnetic ones, all bulk glasses of Zr or Pd, give 9 and 15%, but are too few to judge by. The electrons' part has the resistivity's error. In five non-magnetic glasses the vibrations' part was 0.4 to 0.8 of what the measured total leaves after the Wiedemann–Franz law. Only room temperature was compared.", "total_at_300_k_w_per_m_k": 5.36, "electrons_part_at_300_k_w_per_m_k": 4.74, "their_lorenz_number_v2_per_k2": 2.5e-08, "vibrations_part_at_300_k_w_per_m_k": 0.62, "total_by_temperature_w_per_m_k": {"100 K": 2.05, "150 K": 2.9, "200 K": 3.72, "250 K": 4.54, "300 K": 5.36, "400 K": 7.02, "500 K": 8.71, "600 K": 10.4}}, "thermopower": {"method": "The same Kubo–Greenwood sums, in r²SCAN without spin, by our plane-wave PAW DFT code.", "known_error": "It isn't converged in the mesh or the broadening, and halving or doubling that flipped its sign in about a third of 270 alloys. In three papers' nine glasses, eight of them based on Ca or Ga, its sign was right, and its root-mean-square error was 4 µV/K, against 6 for guessing zero. It didn't follow their changes with composition.", "at_300_k_microvolt_per_k": 3.4, "its_standard_error_over_the_cells": 2.0, "at_other_broadenings_microvolt_per_k": {"0.05 eV": 2.3, "0.2 eV": 1.4}}, "density_of_states": {"method": "Our sums over the same levels, in r²SCAN without spin, by our plane-wave PAW DFT code, each broadened by exp(−x²/s²) with s = 0.15 eV, and counting both spins.", "known_error": "It wasn't checked against measurements. A measured Sommerfeld coefficient is larger than the bare one, by the electrons' coupling to vibrations and spins.", "at_the_fermi_level_per_ev_and_atom": 0.67, "bare_sommerfeld_coefficient_mj_per_k2_and_mole_of_atoms": 1.6, "by_depth_below_the_fermi_level_per_ev_and_atom": {"0.5 eV": 0.8, "1 eV": 0.9, "1.5 eV": 0.95, "2 eV": 1.01, "2.5 eV": 1.07, "3 eV": 1.1, "3.5 eV": 1.12, "4 eV": 1.11, "4.5 eV": 1.13, "5 eV": 1.07, "5.5 eV": 0.92, "6 eV": 0.93, "6.5 eV": 0.92, "7 eV": 0.42, "7.5 eV": 0.17, "8 eV": 0.16}}, "thermodynamics": {"method": "Our harmonic sums over the modes of cells 1 and 2, in r²SCAN without spin, by our plane-wave PAW DFT code, at constant volume and with no part for electrons or spins.", "known_error": "They weren't checked against measurements. They leave out anharmonicity, expansion, the glass transition and the configurational entropy.", "heat_capacity_j_per_g_k": {"100 K": 0.0974, "150 K": 0.115, "200 K": 0.122, "250 K": 0.126, "300 K": 0.128, "400 K": 0.13, "500 K": 0.131, "600 K": 0.132}, "vibrational_entropy_at_300_k_j_per_k_and_mole_of_atoms": 38.9, "zero_point_energy_mev_per_atom": 24.8}, "notes_on_the_results": {"remarks": ["5 of the 6 melts showed Bragg peaks at first, and ended amorphous only when cooled again, faster.", "1 of the 6 melts ended with crystallites or stacked layers, and is left out.", "One melt gave no relaxation. The relaxation stalled."]}, "run_times": ["r²SCAN ground state and Kubo–Greenwood sums in our DFT code, 4 runs (100 atoms): 329 to 401 s each on 16 vCPUs (AMD EPYC).", "r²SCAN relaxation, perturbation theory and Allen–Feldman sums in our DFT code, 2 runs (100 atoms): 1,043 to 1,045 s each on 16 vCPUs (AMD EPYC)."]}